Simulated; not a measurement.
{"property": "core-level binding energies and their shifts (XPS)", "surface": "α-cristobalite SiO₂(101) with 4.9 single silanols per nm²", "species": "What this step leaves on the surface.", "step": "Hydrogen abstraction by a radical, on α-cristobalite SiO₂(101) with 4.9 single silanols per nm²: first SiH(NMe₂)₃ binds at O–H and loses NMe₂ as HNMe₂; and in this step the radical H takes a hydrogen from the grafted group's NMe₂", "equation": "O–SiH(NMe₂)₂* + H → O–SiH(NMe₂)(NMeCH₂)* + H₂", "notation": "A star marks what is bound to the surface. The atoms before a grafted atom count the surface's hydrogens that its ligands have taken, and it may be bonded to more. NMe₂ is dimethylamido.", "molecules": ["SiH(NMe₂)₃, tris(dimethylamino)silane (3DMAS)", "H, hydrogen atom"], "structure_from": "r²SCAN+rVV10 in our DFT code relaxed it, after a search with a learned potential. In that functional the step's energy is -0.63 eV, where a negative one is downhill. That doesn't show that the step occurs, and the product may have lower forms.", "series": ["Core levels after a step on several surfaces: first SiH(NMe₂)₃ binds at X–H and loses NMe₂ as HNMe₂; and in this step the radical H takes a hydrogen from the grafted group's NMe₂, changing the surface", "Core levels after a step on α-cristobalite SiO₂(101) with 4.9 single silanols per nm²: first a precursor of Si binds at O–H and loses NMe₂ as HNMe₂; and in this step the radical H takes a hydrogen from the grafted group's NMe₂, changing the rest of the precursor", "Core levels after a step on α-cristobalite SiO₂(101) with 4.9 single silanols per nm²: first SiH(NMe₂)₃ binds at O–H and loses NMe₂ as HNMe₂; and in this step the radical R takes a hydrogen from the grafted group's NMe₂, changing the radical R"], "slab": "The slab was cut from the bulk crystal, with two sheets of tetrahedra. Its lowest layers are held at the bulk's places, and their cut bonds are capped with H. Its top was annealed with the learned potential PET-MAD-S 1.6, and r²SCAN+rVV10 then chose among several forms. Here its cell has 64 O, 33 Si, 27 H, 4 C and 2 N in all, on 1.63 nm², which makes 0.61 of the added species per nm².", "definition": "A binding energy is the energy that takes one electron out of that atom's core shell, with the other electrons relaxed and the nuclei held, as in the main line of an X-ray photoelectron spectrum (XPS). It counts from the clean face's vacuum level, with the substrate's own lines held where they are on the clean face, as spectra are aligned in practice. A measured spectrum counts from the sample's Fermi level, and so lies several eV lower, so it's the distances between the lines here, the substrate's included, that compare with one. A shift is this line less the other, so that a positive one is a higher binding energy. Its initial-state part is the change in the depth of the shell's Kohn–Sham level without a hole, and its final-state part is the rest, which is negative where the hole is better screened. Satellites, multiplets and vibrations are left out.", "method": "Plane-wave PAW DFT in VASP 6.6.1, in r²SCAN, HSE06 and PBEsol, all on that one structure, with a cutoff of 450 eV, real-space projectors, Gaussian smearing of 0.05 eV, the Γ point, and the Coulomb kernel cut off across the vacuum. The PAW files are O, Si_GW, H, C and N_GW. Each energy is the difference of two self-consistent total energies, with and without the hole (ΔSCF). The hole is spherical and has no spin, and the rest of the core is frozen. The runs are spin-polarised, with the total moment held at 1 μB. The electron leaves the slab. Our own classical correction turns the thin slab, with a hole in every cell, into a thick solid with one hole. It treats the hole as a charge in a layered dielectric (after Komsa and Pasquarello, Phys. Rev. Lett. 110, 095505, 2013), whose permittivity is the slab's own answer to a field in r²SCAN. With a hole the bands' fillings are held, with few or no empty bands, so VASP's warnings of too few bands and of their order are expected. The energy is minimised until a step gains under 3 meV, or for at most 21 steps (twice, if those still gain over 30), in PBEsol from the ground state's orbitals, and then in each other functional from the last one's. That aims at the state which grows out of the ground state, though where the hole pulls an empty level down, electrons can drift into it. Charges are Bader's, from critic2, and count the hole's own. They're only a rough guide to a shift, since a hole makes its atom's basin swell, and the border between two atoms of one element moves easily. So a species' gain of Bader electrons overstates what the hole draws from the slab, most of all where its atom is bonded to the surface. A bond here is a distance within about 0.4 Å of the sum of two covalent radii. For H that is 0.3 Å, so a line's fragment may be named without an H that bridges to the surface.", "scale": "The calculation gives only differences, so each functional is made to match one measured line of each element, which no shift depends on: Si 2p3/2 at 107.1 eV in SiH4 gas (our estimate from the 107.3 eV that Ozaki et al., 2016 give for Si 2p, which we take for the doublet's centre); N 1s at 405.52 eV in NH3 gas (as given by Jana and Herbert, 2023); C 1s at 290.84 eV in CH4 gas (as given by Wang and Chong, 2025); O 1s at 539.9 eV in H2O gas (as given by Ozaki et al., 2016).", "known_errors": "Our lab check was on OH, water and small molecules on oxides, half of them on TiO₂. r²SCAN missed 14 measured shifts between two lines of one element in one sample by 0.30 eV on average, or 11% of their mean size (HSE06 by 0.31 eV and PBEsol by 0.29 eV), and by 1.1 at most, and had the right sign in 14 of the 14 of 0.2 eV or more. It missed 4 distances between lines of unlike elements by 0.34 eV on average, or 0.16% (HSE06 by 0.26 eV and PBEsol by 0.53 eV), and by 0.5 at most. That met our own marks. It had no case like this one, with such a species on this sort of substrate, so these values' errors may be larger. On the molecules by which we chose the PAW files, r²SCAN's shifts differed on average from those of all-electron PySCF, whose whole core relaxes, by 0.18 eV for Si (7%; 6 molecules; 0.11 eV in the final-state part alone), 0.04 eV for N (1%; 8 molecules; 0.02 eV in the final-state part alone), 0.05 eV for C (1%; 10 molecules; 0.03 eV in the final-state part alone) and 0.03 eV for O (2%; 8 molecules; 0.05 eV in the final-state part alone). In tests on a few insulators and semiconductors, a line moved by 0.03 eV on average and 0.16 at most with the holes twice as far apart, at the same coverage (21 holes, in PBEsol); by 0.03 eV on average and 0.10 at most with a thicker slab (9 holes, in PBEsol); by 0.01 eV on average and 0.08 at most with a finer k-mesh (15 holes, in PBEsol); by 0.03 eV on average and 0.13 at most with a cutoff of 600 eV and exact projectors (9 holes, in r²SCAN). Between our thin slabs of one compound, the distance of the substrate's own lines from each other varies by up to about 0.4 eV (0.7 in SrTiO₃). No shift of a surface species from a free molecule was checked against measurements, and such a one also has the error of the face's vacuum level. The lines are for this coverage, and include the field of the species in the other cells. In three PBEsol tests outside metals, a quarter of the coverage moved a line by 0.14 to 0.37 eV, or 14 to 27% of the species' change to the vacuum level. A line also depends on its structure: bonds 0.02 Å shorter moved one molecule's Hf 4f by 0.22 eV.", "substrate": {"about": "Its own lines are of a hole on one atom near the clean slab's middle, which is only 4 Å under its outermost atoms, moved by their initial-state shifts to the mean of that element's atoms there.", "binding_energy_eV": {"Si 2p3/2": {"r²SCAN": 108.64, "HSE06": 108.69, "PBEsol": 108.4}, "O 1s": {"r²SCAN": 537.97, "HSE06": 537.95, "PBEsol": 537.94}}, "electronic_permittivity_in_the_slab's_middle_in_r²SCAN": 2.2, "change_of_the_vacuum_level_from_the_clean_face's_in_r²SCAN_eV": -0.5}, "lines": [{"line": "Si 2p3/2", "atom": "Si1", "which_is": "Si in C4H12N2Si, bonded to H and 2 N, and to O of the surface", "atoms_like_it_with_itself": 1, "bond_lengths_ang": {"H": [1.48], "N": [1.69, 1.74], "surface O": [1.64]}, "height_over_the_clean_face's_outermost_heavy_atom_ang": 1.6, "binding_energy_eV": {"r²SCAN": 107.17, "HSE06": 107.23, "PBEsol": 107.08}, "shifts": [{"from": "the substrate's own line", "eV": {"r²SCAN": -1.48, "HSE06": -1.46, "PBEsol": -1.32}, "initial-state_part_in_r²SCAN_eV": -1.19, "final-state_part_in_r²SCAN_eV": -0.29}, {"from": "free SiH(NMe2)3's Si bonded to H and 3 N", "eV": {"r²SCAN": 1.01, "HSE06": 1.02, "PBEsol": 1.0}, "initial-state_part_in_r²SCAN_eV": 1.45, "final-state_part_in_r²SCAN_eV": -0.44}], "in_r²SCAN": {"bader_charge_without_and_with_the_hole_e": [3.01, 2.85], "species'_gain_of_bader_electrons_with_the_hole": 0.22, "correction_for_the_hole's_images_already_included_eV": 2.23}}, {"line": "N 1s", "atom": "N2", "which_is": "N in C4H12N2Si, bonded to 2 C and Si", "atoms_like_it_with_itself": 1, "bond_lengths_ang": {"C": [1.45, 1.45], "Si": [1.69]}, "height_over_the_clean_face's_outermost_heavy_atom_ang": 1.8, "binding_energy_eV": {"r²SCAN": 404.12, "HSE06": 404.15, "PBEsol": 404.28}, "shifts": [{"from": "free SiH(NMe2)3's N bonded to 2 C and Si", "eV": {"r²SCAN": 0.37, "HSE06": 0.36, "PBEsol": 0.37}, "initial-state_part_in_r²SCAN_eV": 0.92, "final-state_part_in_r²SCAN_eV": -0.55}], "in_r²SCAN": {"bader_charge_without_and_with_the_hole_e": [-1.58, -1.34], "species'_gain_of_bader_electrons_with_the_hole": 0.09, "correction_for_the_hole's_images_already_included_eV": 2.24}}, {"line": "N 1s", "atom": "N3", "which_is": "N in C4H12N2Si, bonded to 2 C and Si", "atoms_like_it_with_itself": 1, "bond_lengths_ang": {"C": [1.38, 1.46], "Si": [1.74]}, "height_over_the_clean_face's_outermost_heavy_atom_ang": 2.3, "binding_energy_eV": {"r²SCAN": 404.76, "HSE06": 404.81, "PBEsol": 404.99}, "shifts": [{"from": "free SiH(NMe2)3's N bonded to 2 C and Si", "eV": {"r²SCAN": 1.01, "HSE06": 1.02, "PBEsol": 1.08}, "initial-state_part_in_r²SCAN_eV": 1.71, "final-state_part_in_r²SCAN_eV": -0.7}], "in_r²SCAN": {"bader_charge_without_and_with_the_hole_e": [-1.57, -1.34], "species'_gain_of_bader_electrons_with_the_hole": 0.11, "moment_without_and_with_the_hole_muB": [0.15, 0.07], "correction_for_the_hole's_images_already_included_eV": 2.28}}, {"line": "C 1s", "atom": "C4", "which_is": "C in C4H12N2Si, bonded to 3 H and N", "atoms_like_it_with_itself": 3, "bond_lengths_ang": {"H": [1.09, 1.1, 1.1], "N": [1.45]}, "height_over_the_clean_face's_outermost_heavy_atom_ang": 2.0, "binding_energy_eV": {"r²SCAN": 291.25, "HSE06": 291.27, "PBEsol": 291.22}, "shifts": [{"from": "free SiH(NMe2)3's C bonded to 3 H and N", "eV": {"r²SCAN": 0.11, "HSE06": 0.13, "PBEsol": 0.11}, "initial-state_part_in_r²SCAN_eV": 0.64, "final-state_part_in_r²SCAN_eV": -0.53}], "in_r²SCAN": {"bader_charge_without_and_with_the_hole_e": [0.38, -0.74], "species'_gain_of_bader_electrons_with_the_hole": 0.07, "range_of_the_like_atoms'_initial-state_shifts_from_this_one_eV": [-0.05, 0.32], "correction_for_the_hole's_images_already_included_eV": 2.26}}, {"line": "C 1s", "atom": "C5", "which_is": "C in C4H12N2Si, bonded to 2 H and N", "atoms_like_it_with_itself": 1, "bond_lengths_ang": {"H": [1.08, 1.08], "N": [1.38]}, "height_over_the_clean_face's_outermost_heavy_atom_ang": 1.8, "doubt": "The atom has a moment, so its measured line is split by the hole's spin, and this is only about the mean of those parts.", "binding_energy_eV": {"r²SCAN": 290.5, "HSE06": 290.53, "PBEsol": 290.47}, "shifts": [{"from": "free SiH(NMe2)3's C bonded to 3 H and N", "eV": {"r²SCAN": -0.63, "HSE06": -0.61, "PBEsol": -0.65}, "initial-state_part_in_r²SCAN_eV": 0.61, "final-state_part_in_r²SCAN_eV": -1.24}], "in_r²SCAN": {"bader_charge_without_and_with_the_hole_e": [0.28, -0.68], "species'_gain_of_bader_electrons_with_the_hole": 0.12, "moment_without_and_with_the_hole_muB": [0.33, 0.22], "correction_for_the_hole's_images_already_included_eV": 2.27}}, {"line": "O 1s", "atom": "O6", "which_is": "surface O bonded to Si, and to Si of the species", "atoms_like_it_with_itself": 1, "bond_lengths_ang": {"Si": [1.61], "species Si": [1.64]}, "height_over_the_clean_face's_outermost_heavy_atom_ang": 0.0, "binding_energy_eV": {"r²SCAN": 537.6, "HSE06": 537.56, "PBEsol": 537.62}, "shifts": [{"from": "the substrate's own line", "eV": {"r²SCAN": -0.38, "HSE06": -0.39, "PBEsol": -0.32}, "initial-state_part_in_r²SCAN_eV": -0.26, "final-state_part_in_r²SCAN_eV": -0.12}], "in_r²SCAN": {"bader_charge_without_and_with_the_hole_e": [-1.63, -0.92], "correction_for_the_hole's_images_already_included_eV": 2.11}}], "agreement_of_the_functionals": {"shifts_whose_sign_they_agree_on": 7, "shifts_whose_sign_they_disagree_on": 0, "their_mean_span": "0.06 eV, or 8% of the shifts' mean size"}, "clean_face's_top_atoms'_binding_energies_in_r²SCAN_eV": ["O bonded to H and Si, 0.3 Å deep: 538.52", "Si bonded to 4 O, 1.4 Å deep: 108.74", "O bonded to 2 Si, 1.3 Å deep: 538.13", "Si bonded to 4 O, 1.8 Å deep: 108.64", "O bonded to 2 Si, 1.9 Å deep: 538.04", "Si bonded to 4 O, 2.3 Å deep: 108.73", "O bonded to 2 Si, 2.9 Å deep: 537.98", "Si bonded to 4 O, 2.9 Å deep: 108.63"], "structure": {"about": "In Å, with z along the outward normal. The atoms with lines are numbered, and the rest of the species and the slab's nearest atoms follow.", "cell_ang": [[12.857, 0.0, 0.0], [-2.052, 12.692, 0.0], [0.0, 0.0, 23.0]], "atoms": ["Si1 0.00 0.00 0.00", "N2 0.20 1.67 0.23", "N3 -1.53 -0.50 0.66", "C4 1.51 2.26 0.42", "C5 -2.17 -1.63 0.18", "O6 -0.09 -0.49 -1.56", "H 1.15 -0.69 0.62", "C -2.14 0.15 1.81", "H -2.18 -0.54 2.66", "H -3.16 0.47 1.58", "H -1.55 1.02 2.09", "H -2.90 -2.10 0.84", "H -1.63 -2.26 -0.52", "C -0.80 2.62 -0.20", "H 2.24 1.51 0.72", "H 1.47 3.03 1.21", "H 1.87 2.75 -0.50", "H -0.52 3.10 -1.15", "H -1.77 2.14 -0.35", "H -0.93 3.41 0.55", "Si 0.03 0.23 -3.00", "H -3.27 -1.00 -1.21", "H -3.87 1.57 -1.64", "O 1.26 1.28 -2.94", "O 0.24 -0.90 -4.14", "O -1.33 1.03 -3.34", "O -4.06 2.52 -1.63", "O 0.04 -4.01 -1.83", "O -3.76 -0.59 -1.98", "O 0.05 4.54 -3.60", "O -2.47 4.31 -2.92", "H 0.93 -3.80 -1.53", "H 2.74 5.60 -1.61", "O 2.46 3.59 -3.53", "O -3.02 -2.80 -3.37", "O 1.83 5.62 -1.92", "O 2.42 -2.09 -3.35", "Si 2.34 2.02 -3.89", "Si -1.43 5.13 -3.86", "Si -3.73 3.31 -3.02", "Si 1.24 -2.13 -4.46", "Si 1.59 4.94 -3.39"]}, "run_times": ["the ground state of a slab in VASP, in PBEsol and then r²SCAN and then HSE06, with its answer to a field (130 atoms): 2,370 s on 16 vCPUs (Intel Xeon).", "a core hole of a slab in VASP, in PBEsol and then r²SCAN and then HSE06, 6 runs (130 atoms): 1,329 to 1,580 s each on 16 vCPUs (AMD EPYC)."]}